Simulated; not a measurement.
{"property": "how strain changes a hop's barrier", "host": "In0.5Ga0.5As ordered in (001) planes", "formula": "InGaAs2", "defect": "N on a site of As paired with a vacancy of As", "symbol": "N_As–v_As", "method": "Plane-wave PAW DFT, in a supercell of 256 sites with one k-point away from Γ, Gaussian smearing of 0.01 eV and no symmetry, at 0 K and without vibrations, dispersion or spin–orbit coupling. The starts are the lowest form and the highest saddle of the lowest path for long-range travel that a search with elastic bands had found in r²SCAN, without strain and with an older build. That path keeps the vacancy within 5.8 Å of the guest. r²SCAN relaxed the atoms to 0.005 eV/Å without strain, and to 0.01 at each strain of the series. The saddle, to twice those forces, came from a minimum-mode search that tested its curvature and order once but not its ends, and was mostly followed by relaxations across that mode and our own Newton steps along it. HSE06 and PBEsol each moved the atoms again, without strain. Each method has its own lattice and elastic constants, and its cutoff's middle is 570 eV in r²SCAN, 510 eV in HSE06 and 510 eV in PBEsol. Each relaxed cell was searched for lower electronic states. A strained one starts from the unstrained structure and magnetic order, so another form may come lower under strain. Dipoles come from the stress less the perfect supercell's, averaged over the defect's own symmetry. Charged formation energies have Kumagai and Oba's correction, with r²SCAN's static permittivity and its slope in the strain. Their dipoles take the band edge's own slope, in place of the program's estimated offset. A barrier is a plain difference of energies.", "known_error": "This kind missed its check against measurements. The main methods missed five measured migration volumes, all small, by 93% of their mean size on average. Only one was in a host with a gap, germanium, where r²SCAN has the right sign but over twice the size. No saddle's anisotropy was checked. A migration volume can depend on the supercell's size, mostly in oxides and Ge. In r²SCAN a larger supercell changed 13 of 77 migration volumes by over 10% and 0.5 Å³, with a median of 19% among those. Ten of them were among the 32 in oxides, and two among the five in Ge.", "definitions": "Strain and stress are positive in tension. The conventional cell's a lies along x and its b in the plane of x and y, and tensors are listed as xx, yy, zz, yz, xz and xy. The elastic dipole is minus the formation energy's slope in the strain, with the atoms' chemical potentials fixed. The relaxation volume is that energy's slope in the pressure, where 1 Å³ is 6.24 meV/GPa. It's the crystal's change of volume at a fixed number of sites. An atom's listed neighbours are only its nearest, and may leave out bonds that are over about a tenth longer. So these volumes and the series leave out the new site that a vacancy's atom may take elsewhere, which its formation volume and enthalpy would include. This ordered cell's [1 0 0] is zinc blende's [1 1 0]. A charged defect's values depend on where its electrons go, and have the Fermi level tied to the valence band's top unless they name the conduction band. Where a strain splits either edge, dipoles and slopes take its mean. The barrier is the saddle's energy over the lowest form's, which needn't lie beside it, and leaves out the defect's formation. The migration dipole is the saddle's less the mean over the lowest form's orientations, and a positive migration volume means that pressure raises the barrier. Under biaxial strain the crystal is a film on the named plane with a free face, and under uniaxial stress a bar along the named direction with free sides, both by linear elasticity. Slopes are for the printed orientation under each equivalent plane or direction. The series takes at each sign the one that lowers the energy most, as if the defect could turn, and does so for the form and the saddle separately, so it gives the easiest copy of this hop, which needn't be enough for long-range travel. The barrier's slopes hold only while a strain splits the lowest form's orientations by less than kT.", "notes": ["Another form lay within 0.15 eV of the lowest, and could fall below it under strain.", "This charge needn't be the stable one at a given Fermi level.", "Without strain, one such path runs only along one line, or any equivalent one, and the search found none as low that spreads further."], "host_crystal": {"space_group": "P-4m2", "a_b_c_Å": {"r²SCAN": [4.153, 4.153, 5.922], "HSE06": [4.16, 4.16, 5.926], "PBEsol": [4.144, 4.144, 5.903]}, "volume_per_atom_Å3": {"r²SCAN": 25.54, "HSE06": 25.64, "PBEsol": 25.35}, "bulk_modulus_GPa": {"r²SCAN": 64, "HSE06": 64, "PBEsol": 61}, "elastic_constants_in_r²SCAN_GPa": {"C11": 118, "C12": 25, "C13": 48, "C33": 99, "C44": 46, "C66": 24}, "band_gap_eV": {"r²SCAN": 0.3, "HSE06": 0.61}, "gap_under_pressure_meV_per_GPa": {"r²SCAN": 96.0, "HSE06": 103.5}}, "lowest_form": {"charge": 1, "net_spin_μB": 0, "structure_in_r²SCAN": {"point_group_within_0.04_Å": "m", "in_words": "One N has 2 Ga at 1.94 to 2.06 Å and 2 In at 2.31 Å, and lies 0.17 Å from a site of As, which in the perfect crystal has 4 neighbours at a mean 2.55 Å. A site of As, which in the perfect crystal has 4 neighbours at a mean 2.55 Å, is empty, with 2 In at 2.11 Å, 1 Ga at 2.98 Å and 1 Ga at 3.21 Å from its middle. The host's other largest moves are Ga by 0.82 Å, In by 0.57 Å, In by 0.57 Å and Ga by 0.51 Å.", "nearest_atoms_Å": ["N -2.16 0.00 0.02", "Ga -0.74 0.00 1.35", "Ga -3.89 0.00 1.13", "In 2.18 1.52 -1.48", "In 2.18 -1.52 -1.48", "In -2.03 1.81 -1.41", "In -2.03 -1.81 -1.41", "Ga 4.69 0.00 1.55"]}, "Bader_charges_and_volumes_in_r²SCAN": "N -1.49 e and 17.3 Å³; the perfect host's As -0.80 e and 30.9 Å³; the perfect host's Ga +0.78 e and 17.3 Å³; the perfect host's In +0.83 e and 22.9 Å³", "elastic_dipole_eV": {"r²SCAN": [-6.0, -22.0, -18.1, 0.0, 0.1, 0.0], "HSE06": [-5.9, -22.4, -18.1, 0.0, 0.0, 0.0]}, "relaxation_volume_Å3": {"r²SCAN": -38.4, "HSE06": -38.6}, "relaxation_volume_with_the_Fermi_level_at_the_conduction_band_Å3": {"r²SCAN": -23.1, "HSE06": -22.0}}, "saddle": {"charge": 1, "net_spin_μB": 0, "structure_in_r²SCAN": {"point_group_within_0.04_Å": "mm2", "in_words": "One N lies between the sites, with 1 Ga at 1.89 Å. A site of As, which in the perfect crystal has 4 neighbours at a mean 2.55 Å, is empty, with 2 In at 2.15 Å, 1 Ga at 2.44 Å and 1 Ga at 3.01 Å from its middle. A second has the same distances. The host's other largest moves are In by 0.58 Å, In by 0.58 Å, In by 0.58 Å and In by 0.58 Å.", "nearest_atoms_Å": ["N 0.00 0.00 -0.40", "Ga 0.00 0.00 1.49", "In -1.83 1.58 -1.24", "In 1.83 1.58 -1.24", "In -1.83 -1.58 -1.24", "In 1.83 -1.58 -1.24", "Ga 4.61 0.00 1.82", "Ga -4.61 0.00 1.82"]}, "Bader_charges_and_volumes_in_r²SCAN": "N -1.34 e and 16.9 Å³", "elastic_dipole_eV": {"r²SCAN": [-3.1, -22.9, -8.8, 0.0, 0.0, 0.0], "HSE06": [-2.5, -22.5, -8.4, 0.0, 0.0, 0.0]}, "relaxation_volume_Å3": {"r²SCAN": -29.3, "HSE06": -28.0}, "relaxation_volume_with_the_Fermi_level_at_the_conduction_band_Å3": {"r²SCAN": -13.9, "HSE06": -11.4}}, "hop": {"largest_moves_between_its_ends": "N by (4.5, 0.0, 0.0) Å and Ga by (1.6, 0.0, 0.0) Å", "barrier_eV": {"r²SCAN": 2.47, "HSE06": 2.63, "PBEsol": 2.24}, "migration_dipole_eV": {"r²SCAN": [10.9, -8.8, 9.3, 0.0, 0.0, 0.0], "HSE06": [11.7, -8.4, 9.8, 0.0, 0.0, 0.0], "PBEsol": [9.4, -7.9, 8.5, 0.0, 0.0, 0.0]}, "migration_volume_Å3": {"r²SCAN": 9.2, "HSE06": 10.6, "PBEsol": 8.4}, "slopes_of_the_barrier": {"meV_per_%_of_biaxial_strain": {"(0 0 1)": {"r²SCAN": 68, "HSE06": 59, "PBEsol": 70}}, "meV_per_%_of_strain_under_uniaxial_stress": {"[1 0 0]": {"r²SCAN": -67, "HSE06": -74, "PBEsol": -61}, "[0 1 0]": {"r²SCAN": 134, "HSE06": 131, "PBEsol": 126}}}, "classical_rates_with_an_assumed_prefactor_of_1e13_per_s": {"at_400_°C": {"log10_of_hops_per_s": {"r²SCAN": -5.5, "HSE06": -6.7, "PBEsol": -3.8}, "factor_at_1_GPa_of_pressure": {"r²SCAN": 0.37, "HSE06": 0.32, "PBEsol": 0.4}, "range_of_the_methods_in_decades": 2.9}}}, "agreement_of_the_methods": "Each of the defect's volumes and slopes has 2 to 3 methods. Of the 8 that aren't close to zero, they agree on every sign, and their range is a median 11% of the largest size.", "series_in_r²SCAN": {"hydrostatic_pressure": {"volume_change_%": [-1.5, 0.0, 1.5], "pressure_GPa": [1.0, 0.0, -0.92], "lowest_form": {"mean_distance_from_N_to_its_2_nearest_Ga_Å": [1.99, 1.996, 2.002], "mean_distance_from_an_empty_site_of_As_to_its_neighbours_Å": [2.566, 2.602, 2.637]}, "saddle": {"mean_distance_from_N_to_its_1_nearest_Ga_Å": [1.881, 1.885, 1.888], "mean_distance_from_an_empty_site_of_As_to_its_neighbours_Å": [2.413, 2.44, 2.468]}, "barrier_eV": [2.52, 2.466, 2.41]}, "biaxial_strain_on_(0 0 1)": {"strain_%": [-2.0, -1.0, 0.0, 1.0, 2.0], "stress_GPa": [-2.09, -1.01, 0.0, 0.94, 1.8], "volume_change_per_unit_strain": 1.04, "lowest_form": {"mean_distance_from_N_to_its_2_nearest_Ga_Å": [1.991, 1.994, 1.996, 1.999, 2.001], "mean_distance_from_an_empty_site_of_As_to_its_neighbours_Å": [2.569, 2.586, 2.602, 2.62, 2.638]}, "saddle": {"mean_distance_from_N_to_its_1_nearest_Ga_Å": [1.889, 1.887, 1.885, 1.883, 1.88], "mean_distance_from_an_empty_site_of_As_to_its_neighbours_Å": [2.406, 2.423, 2.44, 2.458, 2.475]}, "barrier_eV": [2.319, 2.395, 2.466, 2.532, 2.593]}, "uniaxial_stress_along_[1 0 0]_unless_another_is_named": {"strain_%": [-1.0, 0.0, 1.0], "stress_GPa": [-0.98, 0.0, 0.93], "volume_change_per_unit_strain": 0.51, "lowest_form": {"direction": ["[0 1 0]", null, "[1 0 0]"], "mean_distance_from_N_to_its_2_nearest_Ga_Å": [1.997, 1.996, 1.999], "mean_distance_from_an_empty_site_of_As_to_its_neighbours_Å": [2.605, 2.602, 2.622]}, "saddle": {"direction": ["[0 1 0]", null, "[1 0 0]"], "mean_distance_from_N_to_its_1_nearest_Ga_Å": [1.885, 1.885, 1.883], "mean_distance_from_an_empty_site_of_As_to_its_neighbours_Å": [2.439, 2.44, 2.455]}, "barrier_eV": [2.412, 2.466, 2.478]}}, "run_times": ["r²SCAN relaxation and search for lower states of the perfect supercell, in the DFT code (256 atoms): 407 s on 32 vCPUs (AMD EPYC).", "r²SCAN relaxation and search for lower states, in the DFT code (255 atoms): 785 s on 32 vCPUs (Intel Xeon).", "r²SCAN relaxations and searches for lower states under strain of the perfect supercell, in the DFT code, 4 runs (256 atoms): 716 to 1,276 s each on 32 vCPUs (AMD EPYC).", "r²SCAN relaxations and searches for lower states under strain, in the DFT code (255 atoms): 4,530 s on 32 vCPUs (AMD EPYC).", "r²SCAN saddle search and search for lower states, in the DFT code (255 atoms): 2,843 s on 32 vCPUs (AMD EPYC).", "r²SCAN saddle searches and searches for lower states under strain, in the DFT code (255 atoms): 8,686 s on 32 vCPUs (AMD EPYC).", "HSE06 relaxation and search for lower states of the perfect supercell, in the DFT code (256 atoms): 148 s on one H200.", "HSE06 relaxation and search for lower states, in the DFT code (255 atoms): 160 s on one H200.", "HSE06 saddle search and search for lower states, in the DFT code (255 atoms): 158 s on one H200.", "PBEsol relaxation and search for lower states of the perfect supercell, in the DFT code (256 atoms): 284 s on 32 vCPUs (AMD EPYC).", "PBEsol relaxation and search for lower states, in the DFT code (255 atoms): 410 s on 32 vCPUs (Intel Xeon).", "PBEsol saddle search and search for lower states, in the DFT code (255 atoms): 337 s on 32 vCPUs (AMD EPYC)."]}